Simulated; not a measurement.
{"formula": "RbAc2IrO6(O2)", "space_group": "P2/m", "property": "magnetic ground state among collinear orders", "method": {"name": "r²SCAN", "program": "The DFT code, and the DFT code for spin–orbit coupling, in r²SCAN's locally collinear form", "known_error": "On oxides and halides that come out as metals without a U in our tests, it told rightly whether a magnet has a net moment or is an antiferromagnet in 25 of 44, and gave moments to 32 of 38 that have no magnetic order."}, "notes": ["The moments are spins alone, and a site's is that within a sphere whose radius is about 0.4 of its atom's shortest bond. That holds only a third to three quarters of a 4d or 5d ion's spin.", "A label such as O1 counts that element's sites, in the structure's order.", "The values with spin–orbit coupling rest on a further run, with no atom moved and the spins started along c. All the others leave it out.", "The ground state's two gaps alone don't show whether spin–orbit coupling has inverted the bands.", "Without a U, r²SCAN can turn an insulating oxide or halide with moments into a metal.", "The magnetic orders were compared without spin–orbit coupling, which is strong on Ir, and can change which is lowest.", "r²SCAN can give a metal moments that are too large, or that the real one lacks, and can choose the wrong order."], "caution": "Some of these results are doubtful; see the notes after them.", "structure": {"cell": {"a": 4.422, "b": 5.435, "c": 7.69, "beta": 106.19}, "sites": [["Rb", "1a", 0, 0, 0], ["Ac", "2n", 0.3782, 0.5, 0.7109], ["Ir", "1c", 0, 0, 0.5], ["O", "2m", 0.3396, 0, 0.7157], ["O", "2n", 0.163, 0.5, 0.995], ["O", "4o", 0.1853, 0.2577, 0.3961]], "relaxed_in": "r²SCAN", "starting_structure": "a calculated one from the Alexandria database"}, "values": {"magnetic_order": "antiferromagnetic", "kind_of_order_is_decided_in_this_method": false, "net_moment_μB_per_formula_unit": 0.0, "site_moments_μB": {"Ir": [0.72, -0.72], "O1": [0.19, -0.19], "O3": [0.1, -0.1]}, "with_spin_orbit": {"sizes_of_spin_moments_μB": {"Ir": 0.64, "O": {"from": 0.0, "to": 0.19}}}, "without_it_on_the_same_k_points": {"sizes_of_spin_moments_μB": {"Ir": 0.73, "O": {"from": 0.0, "to": 0.19}}}, "list_of_orders": [{"order": "the ground state's order (spins opposed in none of the Ir–Ir pairs at 4.42 Å, none at 5.43 Å and all at 7.69 Å)", "energy_meV_per_magnetic_atom": -0.5}, {"order": "parallel spins", "energy_meV_per_magnetic_atom": 0}, {"order": "spins opposed in half of the Ir–Ir pairs at 4.42 Å, none at 5.43 Å and none at 7.69 Å", "energy_meV_per_magnetic_atom": 5.6}, {"order": "spins opposed in none of the Ir–Ir pairs at 4.42 Å, all at 5.43 Å and none at 7.69 Å", "energy_meV_per_magnetic_atom": 6.3}, {"order": "spins opposed in all of the Ir–Ir pairs at 4.42 Å, none at 5.43 Å and all at 7.69 Å", "energy_meV_per_magnetic_atom": 19.0}]}, "ground_state": {"method": "r²SCAN", "program": "The DFT code, and the DFT code for spin–orbit coupling, in r²SCAN's locally collinear form", "energy_above_hull_meV_per_atom": 70}, "notes_on_the_results": {"notes": ["By their coarse meshes of k-points, the list's energies can be several meV off.", "The magnetic order is undecided, since the lowest states are too close to rank with confidence. One of them has a net moment of 2.0 μB per formula unit, and the values are for another. Spins are parallel out to 7.01 Å, and opposed in all of the Ir–Ir pairs at 7.69 Å and in all at 7.73 Å. The spins form alternating (001) layers, 7.4 Å apart.", "This is the lowest state found from ten collinear starts. The list's distances and energies, per Ir, are from rougher runs with fewer k-points, on the structure relaxed from parallel spins. With the full k-points, and relaxed only where that promised a gain, this state lies 0.5 meV per Ir below parallel spins. Relaxing this order promised next to no gain, so its structure is the one to which the parallel start relaxed. The list leaves out further states, from +7.0 up.", "The run with the coupling has a gap of 0.06 eV, and the ground state has none without it, where one under 0.05 eV counts as none. The spins' common axis was held where it started, and another may be lower in energy.", "With spin–orbit coupling, Ir's spin density can point many ways within each atom, and r²SCAN has no unique form for that. The run with it takes the locally collinear form, which follows the spin's direction at each point. The gap and Ir's spin can depend strongly on that choice, and on the code. The projected form, which is the DFT code's default and takes only the spin along one axis, tends to give narrower gaps, and the multicollinear form wider ones. None is known to be the most accurate.", "The integral of the spin density's size, whatever its direction, is 1.90 μB per formula unit with the coupling and 2.06 without it."]}}